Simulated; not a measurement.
{"formula": "Nb2V2W3", "space_group": "C2/m", "property": "orbital make-up of the electronic states", "method": {"name": "r²SCAN, with Löwdin's projections of the states", "program": "our DFT code", "known_error": "In our tests on 61 crystals, our DFT code and VASP agreed within 0.05 eV on a centre and 1 point on a share nine times in ten, but another choice of orbitals often changes a share by 10 to 60% of itself, and typically moves a centre by 0.1 eV, or by 0.3 for an early metal's d and 0.7 for a metal's p."}, "notes": ["Our DFT code projects the states on free atoms' orbitals, made orthogonal by Löwdin's method, and our own script averages over energy, so counts and shares are approximate.", "A shell's centre is the mean energy of the middle 80% of its filled states, over all its element's atoms, and its marks are the means around their 10% and 90% points. Its count includes its share of the bonds, so a formally empty shell has one too.", "Energies are from the Fermi level, and states are counted down to −17 eV. A shell may have gaps between its marks, so its centre is a mean and needn't be a level. Weight in a distant band can pull a mark far out, and the centre too.", "Densities of states are of both spins, and are converged to about 5%, except beside narrow peaks and in dips. Those at the Fermi level are averaged over about 0.1 eV, so beside a steep edge they take in its tail.", "The rest of the states lies in shells that aren't named, such as most elements' outer s, or in no orbital, as between the atoms. Most metals' empty p shells aren't projected on, so their neighbours' counts and shares take in part of that weight.", "These states are calculated without spin–orbit coupling, which would split W 5d."], "caution": "The crystal's structure or ground state is in some doubt; see the notes after the results.", "structure": {"cell": {"a": 18.168, "b": 4.433, "c": 2.75, "beta": 95.54}, "sites": [["Nb", "4i", 0.1399, 0, 0.4241], ["V", "4i", 0.4321, 0, 0.2855], ["W", "2a", 0, 0, 0], ["W", "4i", 0.2866, 0, 0.8606]], "relaxed_in": "r²SCAN", "starting_structure": "a calculated one from the Alexandria database"}, "values": {"filled_shells": {"Nb 4d": {"electrons_per_atom": 4.3, "centre_eV": -2.13, "lower_mark_eV": -4.2, "upper_mark_eV": -0.5}, "V 3d": {"electrons_per_atom": 3.9, "centre_eV": -1.39, "lower_mark_eV": -3.3, "upper_mark_eV": -0.3}, "W 5d": {"electrons_per_atom": 5.0, "centre_eV": -2.29, "lower_mark_eV": -4.1, "upper_mark_eV": -0.7}}, "states_at_the_fermi_level_per_eV_per_atom": 0.77, "mean_states_per_eV_per_atom_in_ranges_from_the_fermi_level": {"−1.5 to 0 eV": 1.31, "−0.3 to 0 eV": 0.96, "0 to 0.3 eV": 0.69, "0 to 1.5 eV": 0.57}, "shares_at_the_fermi_level_percent": {"V 3d": 40, "W 5d": 23, "Nb 4d": 21, "the rest": 16}, "states_at_the_fermi_level_per_eV_per_atom_of_its_element": {"Nb 4d": 0.58, "V 3d": 1.08, "W 5d": 0.41}}, "ground_state": {"method": "r²SCAN", "program": "our DFT code", "energy_above_hull_meV_per_atom": 68, "magnetic_order": "ferromagnetic", "kind_of_order_is_decided_in_this_method": false}, "notes_on_the_results": {"notes": ["Within 1.5 eV of the Fermi level the density of states, per eV and atom and averaged over about 0.1 eV, is highest (1.61) at −0.80 eV. It stays above half of that from −2.48 to −0.03 eV, which reaches beyond those 1.5 eV. Within 1.5 eV of the Fermi level it is lowest (0.43) at +0.70 eV.", "The remaining notes are on the crystal's structure and ground state.", "The magnetic order is undecided, since the lowest states are too close to rank with confidence. DFT often gives a metal weak moments that the real one lacks, so this one's may not be real."]}, "run_times": {"this_property": ["Our DFT code, r²SCAN single point with density of states, 2 runs (7 atoms, 5,400-point k-mesh for the density of states, spin-polarised): 3.0 min (832 k-points) and 5.2 min (3,211 k-points) on 16 vCPUs (Intel Xeon)."]}}